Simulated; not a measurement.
{"formula": "Sc5Co4Ni", "space_group": "P4/mmm", "property": "magnetic ground state among collinear orders", "method": {"name": "r²SCAN", "program": "dft", "known_error": "On metals of V to Ni other than oxides and halides in our tests, it told rightly whether a magnet has a net moment or is an antiferromagnet in 82 of 96, made strong magnets' net moments 14% too large on average, and gave moments to 13 of 22 that have no magnetic order. Its competing phases and elements may have used any of our builds. Put on one zero, their energies agreed within 0.13 meV per atom in nine of ten, but about one magnetic run in fifty ended in another state."}, "notes": ["The moments are spins alone, and a site's is that within a sphere whose radius is about 0.4 of its atom's shortest bond.", "A label such as Sc1 counts that element's sites, in the structure's order.", "The polarisation is averaged over about 0.1 eV.", "Moments that are too large can reverse the polarisation's sign, as they do in iron.", "r²SCAN puts the magnetic metals Cr, Fe and Co too low in energy beside many of their compounds, so one that has been made can seem unstable, most of all where that element is among its competing phases.", "In our tests r²SCAN made most magnetic metals' net moments too large, a few by over half. A weak moment can be several times too large, and even a large one may not be real."], "caution": "Some of these results are doubtful; see the notes after them.", "structure": {"cell": {"a": 3.146, "c": 15.666}, "sites": [["Sc", "1a", 0, 0, 0], ["Sc", "2g", 0, 0, 0.1996], ["Sc", "2g", 0, 0, 0.3984], ["Co", "2h", 0.5, 0.5, 0.1005], ["Co", "2h", 0.5, 0.5, 0.3024], ["Ni", "1d", 0.5, 0.5, 0.5]], "relaxed_in": "r²SCAN", "starting_structure": "a calculated one from the Open Quantum Materials Database"}, "values": {"magnetic_order": "ferromagnetic", "kind_of_order_is_decided_in_this_method": true, "net_moment_μB_per_formula_unit": 1.24, "magnetisation_T": 0.093, "site_moments_μB": {"Sc1": -0.39, "Sc2": -0.37, "Sc3": -0.22, "Co1": 1.14, "Co2": 1.19, "Ni": 0.17}, "spin_polarisation_at_fermi_level_percent": 26, "list_of_orders": [{"order": "parallel spins", "energy_meV_per_magnetic_atom": 0}, {"order": "spins opposed in half of the Co2–Co2 pairs at 3.15 Å, 2/5 of the Co1–Co1 pairs at 3.15 Å, none of the Co1–Co2 pairs at 3.16 Å and none of the Co2–Co2 pairs at 6.19 Å", "energy_meV_per_magnetic_atom": 14.1}, {"order": "spins opposed in none of the Co2–Co2 pairs at 3.15 Å, 1/5 of the Co1–Co1 pairs at 3.15 Å, none of the Co1–Co2 pairs at 3.16 Å and none of the Co2–Co2 pairs at 6.19 Å", "energy_meV_per_magnetic_atom": 14.8}, {"order": "spins opposed in all of the Co2–Co2 pairs at 3.15 Å, 4/5 of the Co1–Co1 pairs at 3.15 Å, none of the Co1–Co2 pairs at 3.16 Å and none of the Co2–Co2 pairs at 6.19 Å", "energy_meV_per_magnetic_atom": 99}]}, "ground_state": {"method": "r²SCAN", "program": "dft", "energy_above_hull_meV_per_atom": 4}, "notes_on_the_results": {"notes": ["By their coarse meshes of k-points, the list's energies can be several meV off.", "The opposed moments on Sc are too small to count in the order's name, and over 0.5 μB they would make it ferrimagnetic.", "This is the lowest state found from 27 collinear starts. The list's distances and energies, per Co, are from rougher runs with fewer k-points, on the structure relaxed from parallel spins. With the two compared states relaxed and with the full k-points, the best other state lies 11.0 meV per Co higher. The list leaves out further states, from +20 up."]}}